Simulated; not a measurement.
{"formula": "Co8Cu", "space_group": "I4/mmm", "property": "magnetic ground state among collinear orders", "method": {"name": "r²SCAN", "program": "dft", "known_error": "On metals of V to Ni other than oxides and halides in our tests, it told rightly whether a magnet has a net moment or is an antiferromagnet in 82 of 96, made strong magnets' net moments 14% too large on average, and gave moments to 13 of 22 that have no magnetic order. Its competing phases and elements may have used any of our builds. Put on one zero, their energies agreed within 0.13 meV per atom in nine of ten, but about one magnetic run in fifty ended in another state."}, "notes": ["The moments are spins alone, and a site's is that within a sphere whose radius is about 0.4 of its atom's shortest bond.", "A label such as Co1 counts that element's sites, in the structure's order.", "Moments that are too large can reverse the polarisation's sign, as they do in iron.", "r²SCAN puts the magnetic metals Cr, Fe and Co too low in energy beside many of their compounds, so one that has been made can seem unstable, most of all where that element is among its competing phases.", "In our tests r²SCAN made most magnetic metals' net moments too large, a few by over half. A weak moment can be several times too large, and even a large one may not be real."], "caution": "Some of these results are doubtful; see the notes after them.", "values": {"magnetic_order": "ferromagnetic", "kind_of_order_is_decided_in_this_method": true, "net_moment_μB_per_formula_unit": 14.75, "magnetisation_T": 1.75, "site_moments_μB": {"Co1": 1.95, "Co2": 1.95, "Cu": 0.07}, "spin_polarisation_at_fermi_level_percent": -60, "list_of_orders": [{"order": "parallel spins", "energy_meV_per_magnetic_atom": 0}, {"order": "spins opposed in none of the Co2–Co2 pairs at 2.45 Å, none of the Co1–Co2 pairs at 2.46 Å and half of the Co1–Co1 pairs at 2.47 Å", "energy_meV_per_magnetic_atom": 213}, {"order": "spins opposed in none of the Co2–Co2 pairs at 2.45 Å, all of the Co1–Co2 pairs at 2.46 Å and all of the Co1–Co1 pairs at 2.47 Å", "energy_meV_per_magnetic_atom": 255}, {"order": "spins opposed in all of the Co2–Co2 pairs at 2.45 Å, 3/4 of the Co1–Co2 pairs at 2.46 Å and all of the Co1–Co1 pairs at 2.47 Å", "energy_meV_per_magnetic_atom": 312}]}, "structure": {"cell": {"a": 7.435, "c": 3.549}, "sites": [["Co", "8h", 0.3314, 0.3314, 0], ["Co", "8i", 0.3354, 0, 0], ["Cu", "2a", 0, 0, 0]], "relaxed_in": "r²SCAN", "starting_structure": "a calculated one from the Alexandria database"}, "ground_state": {"method": "r²SCAN", "program": "dft", "energy_above_hull_meV_per_atom": 53}, "notes_on_the_results": {"notes": ["By their coarse meshes of k-points, the list's energies can be several meV off.", "The polarisation is averaged over about 0.1 eV, and is negative since it favours the minority spin.", "This is the lowest state found from 11 collinear starts. The list's distances and energies, per Co, are from rougher runs with fewer k-points, on the structure relaxed from parallel spins. With the two compared states relaxed and with the full k-points, the best other state of short period (spins opposed in none of the Co2–Co2 pairs at 2.45 Å, all of Co1–Co2 at 2.46 Å and all of Co1–Co1 at 2.47 Å) lies 225 meV per Co higher. An order that turns over less often, as with two layers up and two down, or unevenly, as with one spin in four, lies closer to parallel spins, at +188 meV per Co with the full k-points, but isn't counted as the best other state. The list leaves out further states, from +287 up."]}}